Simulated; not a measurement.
{"formula": "YMg", "space_group": "Pm-3m", "property": "relaxed structure and ground state", "method": {"name": "BLYP", "program": "dft", "in_general": "The crystal is relaxed with density functional theory in a plane-wave PAW code, using BLYP, a GGA functional, with spin. DFT starts from a learned potential's guess (PET-MAD or PET-OMat) where that lies near the starting structure, and from the starting structure too where the guess goes far. A few collinear magnetic orders are tried wherever a moment survives, and the relaxation keeps the starting symmetry unless such an order lowers it. All this is at 0 K, for perfectly ordered crystals, without zero-point energy, spin–orbit coupling, a Hubbard U or long-range dispersion forces."}, "structure": {"cell": {"a": 3.828}, "sites": [["Y", "1a", 0, 0, 0], ["Mg", "1b", 0.5, 0.5, 0.5]], "relaxed_in": "BLYP", "starting_structure": "a measured one from the Crystallography Open Database", "before_relaxation": {"space_group": "Pm-3m", "cell": {"a": 3.797}, "sites": [["Y", "1a", 0, 0, 0], ["Mg", "1b", 0.5, 0.5, 0.5]]}}, "values": {"volume_Å3_per_atom": 28.04, "density_g_per_cm3": 3.35, "formation_energy_eV_per_atom": -0.103, "band_gap_eV": 0.0, "magnetic_order": "none"}, "measured": ["Measured at an unlisted temperature: a = 3.797 Å (Zanicchi et al., Journal of the Less-Common Metals 142, L31, 1988; COD 1539461). The relaxed volume is 2.5% larger."], "notes_on_the_results": {"notes": ["Relaxed YMg: space group Pm-3m, 2 atoms in the primitive cell, 28.04 Å³ per atom, 3.35 g/cm³", "Neighbours: Y has 8 Mg at 3.31 Å and 6 Y at 3.83 Å. Mg has 8 Y at 3.31 Å [cube]. The shortest Mg–Mg distance is 3.83 Å.", "Formation energy: −0.103 eV per atom, from hcp Y (space group P6_3/mmc) and hcp Mg (space group P6_3/mmc).", "Magnetism: no moments. No lower state came from starting with parallel or opposed spins.", "Band gap (BLYP): none, so it is a metal. The density of states at the Fermi level, averaged over about 0.1 eV, is 1.49 per eV per atom."]}, "run_times": {"this_calculation": ["BLYP single point, 9 runs: from 1 s (2 atoms, 256 k-points, spin-polarised) to 6 s (4 atoms, 512 k-points, spin-polarised, light settings) on 4 vCPUs (AMD EPYC), summing to 26 s.", "BLYP relaxation, 2 runs (2 atoms, 3 steps): 3 s (13×13×13 k-mesh) and 4 s (3,456 k-points) on 4 vCPUs (AMD EPYC).", "BLYP single point with band energies (2 atoms, 864 k-points, bands at 140 k-points): 2 s on 4 vCPUs (AMD EPYC).", "Together these used 2.3 vCPU-minutes."]}}